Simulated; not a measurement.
{"formula": "Ta2TeSe3", "space_group": "P-6m2", "property": "electric field gradients and quadrupole couplings", "method": {"name": "r²SCAN+rVV10", "program": "dft", "known_error": "In our tests on 74 crystals, none a known magnet or with a U, 83 quadrupole couplings lay typically 10% from the measured ones, but small ones can be far off, and in four salts with nearly degenerate d orbitals Fe's Mössbauer splittings were mostly 1.6 to 3 times too large."}, "notes": ["The gradients are for atoms at rest. Vzz is the tensor's principal value of largest size. A coupling is the size of eQVzz/h, for the isotope's tabulated quadrupole moment Q (Stone, IAEA, INDC(NDS)-0833, 2021). A site's number counts its element's sites in the structure's order.", "Spin–orbit coupling is left out, which can move the gradients at and beside Ta and Te. In our tests it moved some heavy elements' by next to nothing, and Bi's in Bi₂Se₃ by over half.", "The gradients are those of the magnetic state, whose order, uneven filling of the orbitals or slight distortion can give a site a gradient or an asymmetry that the structure's symmetry forbids. Where it makes a site's atoms differ, the largest is given. An NQR line leaves out the hyperfine field of that order, which would split it.", "The remaining notes are on the crystal's structure and ground state.", "The magnetic orders were compared without spin–orbit coupling, which is strong on Ta, and can change which is lowest.", "r²SCAN+rVV10 can give a metal moments that are too large, or that the real one lacks, and can choose the wrong order."], "caution": "Some of these results are doubtful; see the notes after them.", "structure": {"cell": {"a": 3.504, "c": 26.633}, "sites": [["Ta", "1a", 0, 0, 0], ["Ta", "1b", 0, 0, 0.5], ["Ta", "2h", "1/3", "2/3", 0.2429], ["Te", "2h", "1/3", "2/3", 0.4291], ["Se", "2g", 0, 0, 0.181], ["Se", "2g", 0, 0, 0.3049], ["Se", "2h", "1/3", "2/3", 0.062]], "relaxed_in": "r²SCAN+rVV10", "starting_structure": "a calculated one from the Alexandria database"}, "values": {"sites": {"Ta1": {"Vzz_1e21_V_per_m2": -17.9, "asymmetry": 0.0, "Vzz_axis": "along c", "isotope": "181Ta", "quadrupole_coupling_size_MHz": 1370, "highest_NQR_line_MHz": 293}, "Ta2": {"Vzz_1e21_V_per_m2": -19.1, "asymmetry": 0.0, "Vzz_axis": "along c", "isotope": "181Ta", "quadrupole_coupling_size_MHz": 1461, "highest_NQR_line_MHz": 313}, "Ta3": {"Vzz_1e21_V_per_m2": -17.2, "asymmetry": 0.0, "Vzz_axis": "along c", "isotope": "181Ta", "quadrupole_coupling_size_MHz": 1318, "highest_NQR_line_MHz": 282}, "Te": {"Vzz_1e21_V_per_m2": -11.5, "asymmetry": 0.0}, "Se1": {"Vzz_1e21_V_per_m2": -6.84, "asymmetry": 0.0}, "Se2": {"Vzz_1e21_V_per_m2": -6.31, "asymmetry": 0.0}, "Se3": {"Vzz_1e21_V_per_m2": -6.9, "asymmetry": 0.0}}}, "ground_state": {"method": "r²SCAN+rVV10", "program": "dft", "energy_above_hull_meV_per_atom": 25, "magnetic_order": "ferromagnetic", "kind_of_order_is_decided_in_this_method": false}, "notes_on_the_results": {"notes": ["By Löwdin's projections, Ta1's d orbitals hold 3.83 electrons, and dxy + dx²−y² − (dxz + dyz)/2 − dz² is −0.01, with z along the axis of Vzz; Ta2's d orbitals hold 4.16 electrons, and dxy + dx²−y² − (dxz + dyz)/2 − dz² is −0.11, with z along the axis of Vzz; Ta3's d orbitals hold 3.84 electrons, and dxy + dx²−y² − (dxz + dyz)/2 − dz² is −0.01, with z along the axis of Vzz. These counts move charge from anions to cations, so they compare only between sites with like neighbours, and to about 0.03 electron. A positive imbalance makes Vzz more positive, but uneven p orbitals, which aren't counted, often outweigh it.", "At Te, Se1, Se2 and Se3, a coarser mesh of k-points may change the gradient by up to a quarter, or by 0.04 × 10²¹ V/m² where it is small.", "The remaining notes are on the crystal's structure and ground state.", "The magnetic order is undecided, since the lowest states are too close to rank with confidence.", "Spin–orbit coupling takes the ground state's density of states at the Fermi level from 0.46 to 0.60 per eV per atom."]}, "run_times": {"this_property": ["r²SCAN+rVV10 single point with electric field gradients, 2 runs (12 atoms, spin-polarised): 79 s (972 k-points) and 80 s (392 k-points) on 16 vCPUs (AMD EPYC).", "r²SCAN+rVV10 single point (12 atoms, 392 k-points, spin-polarised): 1.7 min on 16 vCPUs (AMD EPYC).", "Together these used 70 vCPU-minutes."]}}